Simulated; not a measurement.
{"formula": "Y2CoAl3", "space_group": "R-3m", "property": "magnetic moments under pressure", "method": {"name": "r²SCAN, from cells of slightly less and more volume with the shape and atoms relaxed, at 0 K", "program": "dft", "known_error": "In our tests of r²SCAN on three strongly magnetic metals, the net moment's fall with pressure was within 12% of the measured one in two of them, but three times too small in YFe₂, and in 29 crystals whose d ln m/d ln V was 1 or more, another meta-GGA found no magnetic order in half, and typically differed by a factor of two in the rest."}, "notes": ["The remaining notes are on the crystal's structure and ground state.", "r²SCAN puts the magnetic metals Cr, Fe and Co too low in energy beside many of their compounds, so one that has been made can seem unstable, most of all where that element is among its competing phases.", "r²SCAN can give a metal moments that are too large, or that the real one lacks, and can choose the wrong order."], "caution": "The crystal's structure or ground state is in some doubt; see the notes after the results.", "values": {"log_moment_slope_with_log_volume": 1.24, "hydrostatic_bulk_modulus_GPa": 85.9}, "structure": {"cell": {"a": 5.476, "c": 13.165}, "sites": [["Y", "6c", 0, 0, 0.3747], ["Co", "3a", 0, 0, 0], ["Al", "9d", 0.5, 0, 0.5]], "relaxed_in": "r²SCAN", "starting_structure": "a calculated one from the Alexandria database"}, "ground_state": {"method": "r²SCAN", "program": "dft", "energy_above_hull_meV_per_atom": 32, "magnetic_order": "antiferromagnetic"}, "notes_on_the_results": {"notes": ["With 2% less and more volume (steps of 0.02 in ln V), and the shape and atoms relaxed, in the same magnetic order, the pressure changes by +1.78 and −1.65 GPa, which is a bulk modulus of 85.9 GPa. Each 1% of volume changes a by 0.32% and c by 0.35%.", "The integral of the spin density's size, which is 0.36 μB per atom, changes by −2.58% when squeezed and by +2.39% when stretched, so d ln m/d ln V is 1.24.", "The remaining notes are on the crystal's structure and ground state.", "Another structure of this formula, one built by analogy with a form of Er₂CoAl₃, in space group P6_3/mmc, lies 19 meV per atom below the crystal."]}, "run_times": {"this_property": ["r²SCAN relaxation in a fixed cell, 7 runs (12 atoms, 405 k-points, spin-polarised): from 10 s (1 step) to 53 s (3 steps) on 16 vCPUs, summing to 4.3 min."]}}